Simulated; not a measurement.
{"formula": "BaMg2Cu2", "space_group": "C2/m", "property": "relaxed structure and formation energy", "method": {"name": "r²SCAN", "program": "dft", "known_error": "On alloys and other crystals with few anions or none in our tests, it missed measured formation enthalpies by 0.05 eV per atom and volumes by 1.5% on average. Its competing phases and elements may have used any of our builds. Put on one zero, their energies agreed within 0.13 meV per atom in nine of ten, but about one magnetic run in fifty ended in another state."}, "notes": ["A learned potential took the relaxation's first steps, and DFT finished it. No distortion of lower symmetry was looked for, except any that an order of spins or orbitals brings, so the crystal may be unstable against one.", "The hull is built from a list of measured and predicted phases of these elements, in the same method. Most of those were relaxed by a learned potential and then loosely by DFT, which in a few left the potential's cell as it was.", "In our tests the cohesive energies of 22 transition metals missed by 0.4 eV per atom on average, and a compound carries its elements' errors in proportion.", "The states at the Fermi level are averaged over about 0.1 eV.", "The formation energy is relative to bcc Ba, hcp Mg and fcc Cu.", "Our list of phases has no other structure of this formula, so none was compared."], "values": {"formation_energy_eV_per_atom": -0.048, "energy_above_hull_meV_per_atom": 57, "cohesive_energy_eV_per_atom": 2.7, "band_gap_eV": 0.0, "states_at_fermi_level_per_eV_per_atom": 0.6, "unenhanced_sommerfeld_coefficient_mJ_per_K2_per_mol_of_atoms": 1.42, "density_g_per_cm3": 4.21, "volume_Å3_per_atom": 24.67, "magnetic_order": "none", "dimensions_of_bonding": 3, "is_polar": false, "nearest_neighbours_Å": {"Cu–Cu": 2.52, "Mg–Cu": 2.72, "Ba–Cu": 3.15}, "neighbours": {"Ba": "6 Cu (2 at 3.15 and 4 at 3.37 Å) and 10 Mg (4 at 3.84, 2 at 3.85 and 4 at 3.86 Å)", "Mg": "4 Cu (1 at 2.72, 2 at 2.74 and 1 at 2.77 Å), 2 Mg at 3.12 Å and 5 Ba (2 at 3.84, 1 at 3.85 and 2 at 3.86 Å) [1 more Mg at 3.62 Å]", "Cu": "2 Cu at 2.52 Å, 4 Mg (1 at 2.72, 2 at 2.74 and 1 at 2.77 Å) and 3 Ba (1 at 3.15 and 2 at 3.37 Å)"}, "lowest_mixture_of_other_formulas": [{"formula": "MgCu2", "space_group": "Fd-3m", "share_of_atoms": 0.6, "formation_energy_eV_per_atom": -0.126, "structure_is_from": "the Materials Project"}, {"formula": "BaMg2", "space_group": "P6_3/mmc", "share_of_atoms": 0.3, "formation_energy_eV_per_atom": -0.097, "structure_is_from": "the Materials Project"}, {"formula": "Ba", "share_of_atoms": 0.1}], "energy_above_that_mixture_meV_per_atom": 57}, "structure": {"cell": {"a": 11.23, "b": 4.304, "c": 5.263, "beta": 104.12}, "sites": [["Ba", "2a", 0, 0, 0], ["Mg", "4i", 0.3339, 0, 0.4166], ["Cu", "4i", 0.2624, 0, 0.885]], "relaxed_in": "r²SCAN", "before_relaxation": {"source": "a calculated one from the Alexandria database", "space_group": "C2/m", "cell": {"a": 11.365, "b": 4.226, "c": 5.358, "beta": 104.7}, "sites": [["Ba", "2a", 0, 0, 0], ["Mg", "4i", 0.3389, 0, 0.4203], ["Cu", "4i", 0.2655, 0, 0.8821]]}}, "notes_on_the_results": {"notes": ["The relaxed crystal is itself among the listed phases, one from Alexandria.", "No lower state came from starting with parallel spins."]}, "run_times": {"relaxation_and_ground_state": ["The learned potential PET-MAD, first guess at the structure, which DFT may not use (5 atoms): 15 s on 4 vCPUs (Intel Xeon).", "r²SCAN single point, 5 runs (5 atoms): from 10 s (280 k-points, spin-polarised, light settings) to 31 s (768 k-points) on 4 vCPUs (Intel Xeon), summing to 80 s.", "r²SCAN relaxation, 2 runs (5 atoms): 31 s (768 k-points, 4 steps) and 36 s (336 k-points, 6 steps) on 4 vCPUs (Intel Xeon).", "r²SCAN single point with band energies (5 atoms, 360 k-points, bands at 506 k-points): 41 s on 4 vCPUs (Intel Xeon Platinum 8488C).", "Together these used 14 vCPU-minutes."]}}